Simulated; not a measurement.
{"formula": "MnHfSe3", "space_group": "Ama2", "property": "magnetic ordering temperature, exchange couplings and magnons", "method": {"name": "r²SCAN linear response, with a classical Monte Carlo", "program": "The DFT code and UppASD 6.0.2", "known_error": "On insulators it came within a fifth of the measured ordering temperature for 10 of 16 in our first test, but within a quarter for only 3 of 11 in a second, where it gave 0.5 to 5 times the measured one."}, "notes": ["These values belong to the calculated collinear order, which may well not be the real one, and another order would have others.", "The spins are turned slightly, with all the electrons free to relax, and the energy is mapped on E = −Σ J e·e over pairs of unit vectors, so a positive J favours parallel spins.", "The response is on a k-mesh of 60 points, with 212 empty bands and a smearing of 0.05 eV.", "The model leaves out anisotropy, which can hold a collinear order against a small gain.", "The Curie–Weiss temperature is much rougher than an ordering temperature, and can have the wrong sign where couplings compete.", "A coupling's neighbours are the number of such pairs that an atom of its first site has, on average.", "With the same couplings, quantum spins S would have mean-field and Curie–Weiss temperatures (S + 1)/S times as large as these classical ones.", "For Cr, Mn, Fe and Ni, r²SCAN's couplings are about 1.1 to 1.7 times too strong (judging by Alaei et al., arXiv:2504.15764). Classical spins order too low, which partly hides that in the temperature.", "The values leave out spin–orbit coupling.", "The remaining notes are on the crystal's structure and ground state.", "Without a U, the gap in r²SCAN+rVV10 of a compound with moments on an open d shell can be several times too narrow.", "r²SCAN+rVV10 can choose the wrong magnetic order, or give one to a crystal that really has none."], "caution": "Some of these results are doubtful; see the notes after them.", "values": {"neel_temperature_K": null, "mean_field_temperature_K": null, "curie_weiss_temperature_K": -308, "model_keeps_the_order": false, "magnon_bandwidth_meV": null, "mean_spins_with_what_they_induce_μB": {"Mn": 4.89}, "chief_couplings": [{"pair": "Mn–Mn", "distance_Å": 3.8, "neighbours": 2, "spins": "opposed", "J_meV": -14.1}, {"pair": "Mn–Mn", "distance_Å": 5.31, "neighbours": 4, "spins": "half opposed", "J_meV": -10.8}, {"pair": "Mn–Mn", "distance_Å": 6.14, "neighbours": 2, "spins": "half opposed", "J_meV": -0.24}, {"pair": "Mn–Mn", "distance_Å": 7.6, "neighbours": 4, "spins": "opposed", "J_meV": -1.6}, {"pair": "Mn–Mn", "distance_Å": 7.6, "neighbours": 2, "spins": "parallel", "J_meV": -0.6}]}, "structure": {"cell": {"a": 3.803, "b": 19.097, "c": 6.582}, "sites": [["Mn", "4b", 0.25, 0.1529, 0], ["Hf", "4b", 0.25, 0.3433, 0.0416], ["Se", "4b", 0.25, 0.0911, 0.3515], ["Se", "4b", 0.25, 0.2494, 0.6852], ["Se", "4b", 0.25, 0.4188, 0.3517]], "relaxed_in": "r²SCAN+rVV10", "starting_structure": "a calculated one from the Alexandria database"}, "ground_state": {"method": "r²SCAN+rVV10", "program": "dft", "energy_above_hull_meV_per_atom": 92, "magnetic_order": "antiferromagnetic"}, "notes_on_the_results": {"notes": ["In this calculation it is an insulator.", "All of one atom's couplings add up to: Mn +38.1 meV. In such a sum each counts as positive where it favours this order. The model fades them out between 7 and 14 Å, and each sum is of the faded ones, though the chief couplings are given whole. Pairs that the crystal's symmetry relates have different couplings in this order, which no Heisenberg model on a rigid lattice would give. One cause may be that the order strains the cell, so that the pairs' lengths differ from those listed by up to 0.03 Å. The couplings are therefore averaged, and then add up to: Mn +33.4 meV. In the model, parallel spins lie 57 meV per spin above this order, with the structure held.", "Cooled in UppASD, the model ends in a spiral or canted state, 4.2 meV per spin below this order. That gain is 20.0% of the cooled state's energy. In that state the Mn–Mn pairs at 5.31 Å that are parallel in this order have a mean cosine of −0.35, and the Mn–Mn pairs at 5.31 Å that are opposed in this order have a mean cosine of −0.36. That is for the averaged couplings. With those that were calculated, a small turn lowers this order's energy.", "In a classical Monte Carlo (UppASD) the cooled state orders at 67 K, against 161 K in mean field. Since that state isn't the collinear order that was calculated, neither of its temperatures is given as a value. Couplings from small turns may not hold so far from the calculated order, so they suggest only that turning some spins would lower it. In one direction its order has next to no stiffness, since its layers or chains are hardly coupled or since couplings cancel, and a lone layer or chain of such spins never quite orders. So the Monte Carlo's figure is only an estimate: the temperature at which the order spreads across the finite sample that was simulated, or across one of its layers. Whether and where the real crystal orders would depend on its anisotropy and on quantum fluctuations, which are left out.", "The remaining notes are on the crystal's structure and ground state.", "The crystal's relaxation moved far from the starting structure.", "A non-collinear magnetic order, of which none was calculated, is likely to be lower.", "In its magnetic order, a distortion strains the crystal by up to 0.3% and shifts atoms by up to 0.03 Å, which is averaged out in the structure that is given."]}, "run_times": {"this_property": ["r²SCAN single point (20 atoms, 36 k-points, spin-polarised, light settings): 13 s on 16 vCPUs (AMD EPYC).", "r²SCAN single point with exchange couplings (20 atoms, 60 k-points, spin-polarised): 13 min on 16 vCPUs (AMD EPYC).", "UppASD, classical Heisenberg Monte Carlo temperature scan with the model's ground state (4 spins and 180 couplings per cell, supercells of some thousands of spins): 2.4 min on 16 vCPUs (AMD EPYC).", "Together these used 4.1 vCPU-hours."]}}